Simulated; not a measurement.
{"formula": "ScPd5Ga2", "space_group": "I4/mmm", "property": "electric field gradients and quadrupole couplings", "method": {"name": "r²SCAN", "program": "our DFT code", "known_error": "In our tests on 74 crystals, 83 quadrupole couplings of various elements lay typically 10% from the measured ones, and within 25% four times in five, though small ones can be far off."}, "notes": ["The gradients are for atoms at rest. Vzz is the tensor's principal value of largest size. A coupling is the size of eQVzz/h, for the isotope's tabulated quadrupole moment Q (Stone, IAEA, INDC(NDS)-0833, 2021). A site's number counts its element's sites in the structure's order."], "caution": "Some of these results are doubtful; see the notes after them.", "values": {"sites": {"Sc": {"Vzz_1e21_V_per_m2": -0.56, "asymmetry": 0.0, "isotope": "45Sc", "quadrupole_coupling_size_MHz": 2.98, "highest_NQR_line_MHz": 0.639}, "Pd1": {"Vzz_1e21_V_per_m2": -11.4, "asymmetry": 0.0, "isotope": "105Pd", "quadrupole_coupling_size_MHz": 182, "highest_NQR_line_MHz": 54.6}, "Pd2": {"Vzz_1e21_V_per_m2": -4.4, "asymmetry": 0.51, "isotope": "105Pd", "quadrupole_coupling_size_MHz": 70.3, "highest_NQR_line_MHz": 20.2}, "Ga": {"Vzz_1e21_V_per_m2": -3.95, "asymmetry": 0.0, "Vzz_axis": "along c", "isotope": "69Ga", "quadrupole_coupling_size_MHz": 16.3, "highest_NQR_line_MHz": 8.16}}}, "structure": {"cell": {"a": 4.046, "c": 14.72}, "sites": [["Sc", "2a", 0, 0, 0], ["Pd", "2b", 0, 0, 0.5], ["Pd", "8g", 0, 0.5, 0.1379], ["Ga", "4e", 0, 0, 0.2542]], "relaxed_in": "r²SCAN", "starting_structure": "a calculated one, made by putting other elements into a structure from the Materials Project or the Crystallography Open Database and relaxing it with the learned potential PET-OMat"}, "ground_state": {"method": "r²SCAN", "program": "our DFT code", "energy_above_hull_meV_per_atom": 0, "magnetic_order": "none"}, "notes_on_the_results": {"notes": ["By Löwdin's projections, Ga's p orbital along the axis of Vzz holds 0.89 electrons, and the two across it 0.70 each on average. These counts move charge from anions to cations, so they compare only between sites with like neighbours, and to about 0.03 electron. In our tests an imbalance of under 0.2 electron followed the gradient poorly.", "The gradient at Pd1 and Pd2 is what is left of large parts that cancel. In our repeats of gradients over 0.3 × 10²¹ V/m² that passed our other checks, our DFT code's and VASP's sizes differed by over a quarter at 3 of 36 sites of Pd and 12 of 55 of Pt.", "At Sc, Pd1 and Pd2, a coarser mesh of k-points may change the gradient by up to a quarter, or by 0.04 × 10²¹ V/m² where it is small."]}, "run_times": {"this_property": ["Our DFT code, r²SCAN single point with electric field gradients (8 atoms, 3,200 k-points): 14 s on 16 vCPUs (AMD EPYC).", "Our DFT code, r²SCAN single point with electric field gradients (8 atoms, 1,728 k-points): 31 s on 4 vCPUs (AMD EPYC).", "Our DFT code, r²SCAN single point (8 atoms, 800 k-points): 22 s on 4 vCPUs (AMD EPYC).", "Together these used 7.3 vCPU-minutes."]}}